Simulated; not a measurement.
{"formula": "Rb4Zr3Te16", "space_group": "C2/c", "property": "relaxed structure and formation energy", "method": {"name": "r²SCAN+rVV10", "program": "dft"}, "notes": ["A learned potential took the relaxation's first steps, and DFT finished it. No distortion of lower symmetry was looked for, except any that an order of spins or orbitals brings, so the crystal may be unstable against one.", "The values with spin–orbit coupling rest on a further run, with no atom moved. All the others leave it out.", "The hull is built from a list of measured and predicted phases of these elements, in the same method. Most of those were relaxed by a learned potential and then loosely by DFT, which in a few left the potential's cell as it was.", "In our tests the cohesive energies of 22 transition metals missed by 0.4 eV per atom on average, and a compound carries its elements' errors in proportion.", "A label such as Rb1 counts that element's sites, in the structure's order.", "The formation energy is relative to bcc Rb, ω-Zr (lower in r²SCAN+rVV10 than its usual form) and trigonal Te.", "Our list of phases has no other structure of this formula, so none was compared.", "Without spin–orbit coupling, a narrow gap in r²SCAN+rVV10 of a compound of Sb, Te, Hg or Tl can be too wide as well as too narrow."], "values": {"formation_energy_eV_per_atom": -0.84, "energy_above_hull_meV_per_atom": 0, "cohesive_energy_eV_per_atom": 3.51, "band_gap_eV": 1.14, "gap_is_direct": true, "least_direct_gap_eV": 1.14, "density_g_per_cm3": 5.34, "volume_Å3_per_atom": 35.91, "magnetic_order": "none", "formation_energy_with_spin_orbit_eV_per_atom": -0.834, "band_gap_with_spin_orbit_eV": 1.09, "least_direct_gap_with_spin_orbit_eV": 1.09, "dimensions_of_bonding": 3, "is_polar": false, "nearest_neighbours_Å": {"Te–Te": 2.78, "Zr–Te": 2.91, "Rb–Te": 3.61}, "neighbours": {"Rb1": "12 Te at 3.76 to 4.28 Å [1 more Te at 4.99 Å]", "Rb2": "10 Te at 3.61 to 4.29 Å and 1 Rb at 3.92 Å [1 more Te at 4.91 Å]", "Zr1 and Zr2": "8 Te at 2.91 to 3.12 Å", "Te1": "2 Te at 2.78 and 3.38 Å, 2 Zr at 2.96 and 3.02 Å and 2 Rb at 3.85 and 4.08 Å", "Te2": "3 Te (1 at 2.96, 1 at 2.97 and 1 at 3.37 Å), 1 Zr at 2.96 Å and 3 Rb (1 at 3.73, 1 at 3.88 and 1 at 4.22 Å)", "Te3": "2 Zr at 2.97 Å, 2 Te at 2.97 and 3.09 Å and 2 Rb at 4.21 and 4.29 Å", "Te4": "1 Te at 2.78 Å, 1 Zr at 2.91 Å (Te–Te–Zr 64°) and 4 Rb at 3.73 to 4.17 Å", "Te5": "2 Te at 2.78 and 3.37 Å, 2 Zr at 3.00 and 3.01 Å and 3 Rb (1 at 3.97, 1 at 4.11 and 1 at 4.25 Å)", "Te6": "1 Te at 2.78 Å, 1 Zr at 2.97 Å (Te–Te–Zr 62°) and 3 Rb (1 at 3.61, 1 at 3.66 and 1 at 3.94 Å)", "Te7": "3 Te (1 at 2.98, 1 at 3.09 and 1 at 3.38 Å), 1 Zr at 3.00 Å and 3 Rb (1 at 3.69, 1 at 3.76 and 1 at 4.28 Å)", "Te8": "2 Zr at 2.95 and 3.12 Å, 2 Te at 2.96 and 2.98 Å and 2 Rb at 3.62 and 3.89 Å"}, "shortest_distances_of_other_pairs_Å": {"Zr–Zr": 3.95}, "lowest_mixture_of_other_formulas": [{"formula": "Rb4Zr3Te14", "space_group": "C2/c", "share_of_atoms": 0.747, "formation_energy_eV_per_atom": -0.905, "structure_is_by_analogy": true}, {"formula": "ZrTe5", "space_group": "Cmcm", "share_of_atoms": 0.142, "formation_energy_eV_per_atom": -0.573, "structure_is_from": "the Materials Project"}, {"formula": "Rb2Te5", "space_group": "C2/m", "share_of_atoms": 0.111, "formation_energy_eV_per_atom": -0.642, "structure_is_from": "the Materials Project"}], "energy_above_that_mixture_meV_per_atom": -12}, "measured": ["Measured at an unlisted temperature: a = 11.982 Å, b = 18.613 Å, c = 15.078 Å and β = 102.79° (Anderson et al., Acta Crystallographica C, 2000; COD 2010515). The relaxed volume is 0.7% larger. In the measured cell, the relaxed fractional coordinates put every atom within 0.08 Å of its measured place.", "Measured: volume 35.64 Å³/atom (293 K, diffraction)."], "structure": {"cell": {"a": 12.037, "b": 18.659, "c": 15.084, "beta": 102.82}, "sites": [["Rb", "8f", 0.0985, 0.1494, 0.4291], ["Rb", "8f", 0.1067, 0.3619, 0.8689], ["Zr", "4e", 0, 0.393, 0.25], ["Zr", "8f", 0.1793, 0.1114, 0.7717], ["Te", "8f", 0.0155, 0.061, 0.8782], ["Te", "8f", 0.0518, 0.3541, 0.4452], ["Te", "8f", 0.1195, 0.4673, 0.124], ["Te", "8f", 0.1454, 0.2404, 0.6607], ["Te", "8f", 0.1478, 0.2711, 0.2141], ["Te", "8f", 0.1513, 0.1785, 0.9442], ["Te", "8f", 0.1886, 0.0472, 0.2422], ["Te", "8f", 0.2022, 0.4538, 0.3741]], "relaxed_in": "r²SCAN+rVV10", "before_relaxation": {"source": "a measured one from the Crystallography Open Database", "space_group": "C2/c", "cell": {"a": 11.982, "b": 18.613, "c": 15.078, "beta": 102.79}, "sites": [["Rb", "8f", 0.0995, 0.1486, 0.4293], ["Rb", "8f", 0.1048, 0.3629, 0.872], ["Zr", "4e", 0, 0.3921, 0.25], ["Zr", "8f", 0.1799, 0.1099, 0.7714], ["Te", "8f", 0.0161, 0.0605, 0.8776], ["Te", "8f", 0.056, 0.3518, 0.4435], ["Te", "8f", 0.1182, 0.4675, 0.1243], ["Te", "8f", 0.1443, 0.2384, 0.6612], ["Te", "8f", 0.1494, 0.2714, 0.2145], ["Te", "8f", 0.1517, 0.1777, 0.9423], ["Te", "8f", 0.1929, 0.0485, 0.2457], ["Te", "8f", 0.202, 0.4532, 0.373]]}}, "notes_on_the_results": {"notes": ["Through its 8 Te, Zr1 shares faces with 2 Zr. Through its 8 Te, Zr2 shares a face with 1 Zr, and an edge with 1 Zr. That count leaves out Rb.", "The relaxed crystal is itself among the listed phases, one from the Materials Project, and the Materials Project or the COD lists a sample in its space group.", "No moments survive from a start with parallel spins.", "The band gap is direct, at a point near k = (0.46, 0, 0.22). The valence bands are as high at Γ, to within 0.01 eV. Here k is in the reciprocal axes of the conventional cell."], "on_the_method": {"known_error": "On compounds with a large volume per atom in our tests, it missed measured formation enthalpies by 0.06 eV per atom and volumes by 1.7% on average. Its competing phases and elements may have used any of our builds. Put on one zero, their energies agreed within 0.13 meV per atom in nine of ten, but about one magnetic run in fifty ended in another state."}}, "run_times": {"relaxation_and_ground_state": ["The learned potential PET-MAD, first guess at the structure, which DFT may not use (46 atoms): 17 s on 4 vCPUs (AMD EPYC).", "r²SCAN+rVV10 single point, 2 runs (46 atoms): 19 s (9 k-points) and 21 s (8 k-points, spin-polarised) on 16 vCPUs.", "r²SCAN+rVV10 relaxation, 2 runs (46 atoms): 32 s (8 k-points, 10 steps) and 44 s (24 k-points, 2 steps) on 16 vCPUs.", "r²SCAN+rVV10 single point with band energies, 3 runs (46 atoms, 8 k-points): from 15 s (bands at 10 k-points) to 94 s (bands at 24 k-points) on 16 vCPUs, summing to 2.4 min.", "r²SCAN+rVV10+SOC single point with band energies (46 atoms, 9 k-points, bands at 10 k-points): 3.1 min on 16 vCPUs (Intel Xeon).", "Together these used 2.0 vCPU-hours."]}}